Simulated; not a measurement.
{"material": "amorphous Zr₀.₉Hf₀.₁O₂ on GaN", "family": "amorphous insulators on GaN and silicon carbide", "design": {"channel": "GaN", "host": "Zr", "guest": "Hf", "share": 0.1, "nitrogen": 0}, "what": "band alignment of amorphous Zr₀.₉Hf₀.₁O₂ on GaN(0001)", "method": "The line-up is the mean of 10 stacks in r²SCAN, and the insulator's edges are the median of 6 vibrating cells in dielectric-dependent PBE0. All were quenched with the learned potential PET-MAD. The channel's edges are HSE06's, with spin–orbit coupling. The code is our DFT code, but for the channel's lattice and spin–orbit shift and the permittivity, which are VASP's. The interfaces are abrupt, with no interlayer. A stack has a gap if r²SCAN gives it over 0.3 eV at its one k-point. The others are averaged in, and the barriers are unsound if they are the majority. The optical permittivity is from r²SCAN in VASP.", "check_against_measurements": {"summary": "Barriers for holes were compared with 18 photoemission values from three groups, mostly of simple oxides on GaN. A change of insulator within one group's values was 0.63 eV off, against 1.03 eV for predicting no change, but among the metal oxides alone it was hardly better than predicting no change. Barriers for electrons failed the same check (1.6 eV off, no better than no change), and oxynitrides, the interface's own dipole and the other properties are unchecked.", "properties": {"barrier for holes": {"bar": "missed, with an error in a change of 0.63 eV, where 0.5 was allowed and predicting no change gives 1.03", "least_change_taken_as_resolved": "0.65 eV"}}, "failed": {"barrier for electrons": "an error in a change of 1.63 eV, against a bar of 0.50 and 1.60 for predicting no change"}}, "caveats": ["The hybrid's gaps of these glasses can miss those of real films by about 2 eV either way. Silica's is 9.9 eV against a measured 8.9 (Afanas'ev and Stesmans, 2000), and MgO's barriers on GaN are 2.3 eV for holes and 0.1 for electrons, against a measured 1.2 and 2.8 (Supardan and colleagues, 2019)."], "caution": "Some of these results are doubtful; see the notes after them.", "against_photoemission": "This very pair wasn't compared. In the check's ZrO₂ on GaN, the insulator's conduction edge over the channel's valence edge is 0.32 eV below one group's measured value, and the barrier for holes is 0.75 eV above one group's measured value. This design may miss by another amount.", "percent_of_stacks_with_a_gap": 100.0, "channel_gap_ev": 3.154, "values": {"electron_barrier_ev": 1.367, "hole_barrier_ev": 1.056, "insulator_gap_ev": 5.577, "density_g_cm3": 5.627, "optical_permittivity": 4.476}, "standard_errors_of_sampling": {"electron_barrier_ev": 0.131, "hole_barrier_ev": 0.084, "insulator_gap_ev": 0.116, "density_g_cm3": 0.058, "optical_permittivity": 0.028}, "definitions": "The barrier for holes is the channel's valence edge less the insulator's, and that for electrons is the insulator's conduction edge less the channel's. By our own rule, the glass's valence edge passes over one filled level for every 20 anions, which in oxides usually puts it 0.2 to 0.7 eV under the highest, and with nitrogen can put it further. Its conduction edge passes over up to as many empty levels that are spread over fewer than ten atoms.", "notes_on_the_results": {"known_limit": "Against 12 measured cases on GaN and SiC, ten of this method's conduction edges were within about 0.8 eV, as often high as low. MgO's was about 3 eV too low, and that of an oxide of Al and Ti 1.5 eV too high. So a change in the barrier for electrons between insulators was no better than predicting none. "}, "run_times": ["r²SCAN and HSE06 on the channel's crystal in our DFT code (4 atoms): 11 s on 16 vCPUs (Intel Xeon).", "melt, quench and vibrations of the glass with PET-MAD, 6 runs (99 atoms): 2,124 to 2,845 s each on 4 vCPUs (AMD EPYC).", "r²SCAN relaxation of the glass in our DFT code, 6 runs (99 atoms): 138 to 307 s each on 16 vCPUs (AMD EPYC).", "levels of the glass in our DFT code, once with HSE06 and twice with dielectric-dependent PBE0, 6 runs (99 atoms): 221 to 571 s each on 16 vCPUs (AMD EPYC, Intel Xeon).", "melt and quench of the insulator on the channel with PET-MAD, 10 runs (282 atoms): 1,167 to 2,170 s each on 16 vCPUs (AMD EPYC, Intel Xeon).", "r²SCAN relaxation of the stack in our DFT code, 10 runs (372 atoms): 311 to 715 s each on 16 vCPUs (AMD EPYC, Intel Xeon)."]}